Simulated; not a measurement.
{"formula": "TeSeO4", "space_group": "Cc", "property": "point defect", "of": {"defect": "Sn on Te's site"}, "method": {"name": "DD-RSH-CAM supercell at one k-point, with the atoms held where r²SCAN left them after a search in PBEsol, and corrected for its size", "program": "VASP 6.6.1, with our DFT code for the band gap and the permittivities, and pydefect 0.10.1 for the correction", "known_error": "This sort of defect wasn't checked systematically, but donors' levels deeper than 0.1 eV were 0.4 eV from measured ones on average, and anion vacancies' 0.2 eV."}, "notes": ["Only the nearest neighbours are listed, so longer bonds may be left out.", "In our tests on nine oxides of Zn, Cd or main-group metals, DD-RSH-CAM's gap was always wider than the measured one, by 0.7 eV on average. So this gap may be too wide, and levels may lie nearer one edge or both than is given.", "The remaining notes are on the crystal's structure and ground state.", "The gap in r²SCAN is typically 20 to 30% too narrow, by our tests.", "With spin–orbit coupling a gap in r²SCAN is usually too narrow, so it needn't be nearer the real one than the gap without."], "caution": "Some of these results are doubtful; see the notes after them.", "structure": {"cell": {"a": 8.078, "b": 12.558, "c": 4.462, "beta": 123.4}, "sites": [["Te", "4a", 0, 0.1107, 0], ["Se", "4a", 0.0014, 0.3777, 0.2583], ["O", "4a", 0.1881, 0.3902, 0.1809], ["O", "4a", 0.3146, 0.1068, 0.3123], ["O", "4a", 0.498, 0.4528, 0.885], ["O", "4a", 0.4988, 0.2544, 0.8238]], "relaxed_in": "r²SCAN", "starting_structure": "a measured one from the Crystallography Open Database"}, "values": {"host_band_gap_eV": 5.24, "stable_charges": [0, -2], "further_charges_may_be_stable": true, "transition_levels": [{"charges": "0/-2", "above_valence_band_eV": 3.22, "below_conduction_band_eV": 2.03}]}, "ground_state": {"method": "r²SCAN", "program": "our DFT code", "energy_above_hull_meV_per_atom": 0, "magnetic_order": "none"}, "notes_on_the_results": {"notes": ["Charges from 0 to −2 were calculated, in a supercell of 60 atoms whose images lie 9.8 Å apart. There, at one mean-value k-point, away from Γ, VASP relaxed eight defect structures with PBEsol, and then, with r²SCAN, the best at each charge that the defect held. A relaxation stops, often at its first step in the second functional, once it is predicted to gain under 4 meV more in the first or 8 meV in the second, and that gain is counted. One that runs out of steps may have up to 50 meV left. The size correction (after Kumagai and Oba) uses a static permittivity taken as 7 to 165 by axis. In our DFT code's perturbation theory with r²SCAN a polar vibration is too near zero in frequency to fix the permittivity, and that vibration is taken as real and very soft. Of two sites it is on the one that is lowest at a charge of −2, by 0.02 eV in PBEsol. Its other charges were started only there, and on another site its levels may differ.", "VASP then ran DD-RSH-CAM on three of the defect's structures and on the perfect cell, with the atoms held. Those are the states that were stable in r²SCAN or might become so, and the hybrid hasn't tested any other charge. The valence-band top is the perfect cell's highest level, moved by r²SCAN's step from its k-point to the true top, and the gap of 5.2 eV is DD-RSH-CAM's by our DFT code. These values leave out spin–orbit coupling, which narrows the ground state's gap by 0.13 eV. DD-RSH-CAM's share of exact exchange falls from 100% at short range to 23% at long range, which is the inverse of the crystal's electronic permittivity, and is half way between at 0.4 Å.", "As the Fermi level rises through the gap, the defect's charge goes from 0 to −2. (0/−2) lies 3.22 eV above the valence-band top and 2.03 eV below the conduction-band bottom. It takes more than one electron at once (negative U), and there the charge −1 lies 0.12 eV higher. No positive state was found to be stable in the gap.", "Counting from the valence-band top, the study from r²SCAN's energies, in HSE06's gap of 4.2 eV, has (0/−2) at 2.51 eV. That puts (0/−2) 1.68 eV below HSE06's conduction-band bottom.", "At a charge of −2, it has 5 O at 2.17 to 2.52 Å, where Te had 5 O at 1.90 to 2.23 Å, and lies 0.3 Å off the site. At a charge of 0, it has 6 O at 2.03 to 2.45 Å, where Te had 5 O at 1.90 to 2.23 Å.", "At a charge of −2, DD-RSH-CAM leaves a force of 0.9 eV/Å, net of any in the perfect cell, on an atom, so that state might gain up to some tenths of an eV by relaxing.", "No run was made at a positive charge, since the search stops where PBEsol shows no level of the defect's own for more holes, so such a state isn't ruled out.", "The remaining notes are on the crystal's structure and ground state.", "The crystal's structure is within 0.1 Å of space group Ima2.", "The crystal's relaxation began in space group P1 with 12 atoms in the primitive cell, and ended within 0.03 Å of the higher symmetry of space group Cc."]}, "run_times": {"this_property": ["Our DFT code, r²SCAN DFPT permittivity and Born charges with their ground state (12 atoms, 45 k-points, 256-point k-mesh for the density and further k-points of its own for the field's response): 44 s on 16 vCPUs (AMD EPYC).", "Our DFT code, RPA@r²SCAN dielectric matrix at one q-point with its ground state (12 atoms, 4 k-points, 788 empty bands, 150 eV screening cutoff): 26 s on 16 vCPUs (AMD EPYC).", "Our DFT code, DD-RSH-CAM single point (12 atoms, 45 k-points): 81 s on 16 vCPUs (AMD EPYC).", "Our DFT code, DD-RSH-CAM's screened stand-in single point with band energies (12 atoms, 45 k-points, bands at 6 k-points): 1.7 min on 16 vCPUs (AMD EPYC).", "Our DFT code, r²SCAN single point (12 atoms, 45 k-points): 9 s on 4 vCPUs (AMD EPYC).", "Our DFT code, r²SCAN single point (12 atoms, 210 k-points): 10 s on 16 vCPUs (AMD EPYC).", "Our DFT code, HSE06 single point with band energies (12 atoms, 45 k-points, bands at 6 k-points): 77 s on 16 vCPUs (AMD EPYC).", "Our DFT code, r²SCAN single point with band energies (12 atoms, 112 k-points, bands at 4 k-points): 23 s on 4 vCPUs (AMD EPYC).", "Our DFT code, r²SCAN DFPT Γ-point phonons, permittivity and Born charges with their ground state (12 atoms, 45 k-points, 256-point k-mesh for the density and further k-points of its own for the field's response): 62 s on 16 vCPUs (AMD EPYC).", "Our DFT code, r²SCAN DFPT Γ-point phonons with their ground state (12 atoms, 200 k-points): 77 s on 16 vCPUs (AMD EPYC).", "pydefect, finite-size charge corrections, 9 runs: 2 to 4 s each on 4 vCPUs (AMD EPYC), summing to 27 s.", "Its runs, timed or not, include those on the perfect crystal, and the semilocal search for the defect's structures."]}}